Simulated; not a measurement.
{"material": "amorphous Ga₀.₈Hf₀.₂O₁.₃₇N₀.₁₅ on GaN", "family": "amorphous insulators on GaN and silicon carbide", "design": {"channel": "GaN", "host": "Ga", "guest": "Hf", "share": 0.2, "nitrogen": 0.1}, "what": "one periodic stack of amorphous Ga₀.₈Hf₀.₂O₁.₃₇N₀.₁₅ and GaN(0001), with two interfaces", "formula": "Ga160Hf10H18N128O77", "method": "Quenched from the melt with the learned potential PET-MAD, and partly relaxed in r²SCAN with the channel's inner planes held. The barriers use this stack's line-up, HSE06 edges for the channel, and dielectric-dependent PBE0 edges for the vibrating glass. The channel is two mirrored halves, whose backs are capped with hydrogen and face each other across a gap.", "check_against_measurements": {"summary": "Barriers for holes were compared with 18 photoemission values from three groups, mostly of simple oxides on GaN. A change of insulator within one group's values was 0.63 eV off, against 1.03 eV for predicting no change, but among the metal oxides alone it was hardly better than predicting no change. Barriers for electrons failed the same check (1.6 eV off, no better than no change), and oxynitrides, the interface's own dipole and the other properties are unchecked.", "properties": {"barrier for holes": {"bar": "missed, with an error in a change of 0.63 eV, where 0.5 was allowed and predicting no change gives 1.03", "least_change_taken_as_resolved": "0.65 eV"}}, "failed": {"barrier for electrons": "an error in a change of 1.63 eV, against a bar of 0.50 and 1.60 for predicting no change"}}, "known_limit": "Against 12 measured cases on GaN and SiC, ten of this method's conduction edges were within about 0.8 eV, as often high as low. MgO's was about 3 eV too low, and that of an oxide of Al and Ti 1.5 eV too high. So a change in the barrier for electrons between insulators was no better than predicting none.", "caveats": ["By our own rule, a cell is partly crystallised if its cations' strongest Bragg peak is over half a perfect crystal's. Glassy ones have 0.15 to 0.4 of it, and some lie between.", "The hybrid's gaps of these glasses can miss those of real films by about 2 eV either way. Silica's is 9.9 eV against a measured 8.9 (Afanas'ev and Stesmans, 2000), and MgO's barriers on GaN are 2.3 eV for holes and 0.1 for electrons, against a measured 1.2 and 2.8 (Supardan and colleagues, 2019)."], "against_photoemission": "This very pair wasn't compared. In the check's Ga₂O₃ on GaN, the insulator's conduction edge over the channel's valence edge is 0.38 eV below one group's measured value, and the barrier for holes is within 0.1 eV of one group's measured value. Nitrogen moves the valence edge, and this design may miss by another amount.", "quench_ps": 14.4, "partly_crystallised": false, "strongest_bragg_peak_of_the_cations": 0.213, "barriers_ev": {"electrons": 0.437, "holes": 0.914}, "r2scan_gap_at_one_k_point_ev": 1.903, "largest_force_left_ev_angstrom": 0.041, "structure_from_learned_potential": {"lattice_angstrom": [[9.567, 5.524, 0.0], [-9.567, 5.524, 0.0], [0.0, 0.0, 46.221]], "sites_fractional": [["Ga", 0.0038, 0.5035, 0.607], ["Ga", 0.1675, 0.8352, 0.6062], ["Ga", 0.0057, 0.0032, 0.605], ["Ga", 0.1751, 0.3368, 0.6068], ["Ga", 0.3368, 0.6656, 0.6058], ["Ga", 0.3352, 0.165, 0.6092], ["Ga", 0.5034, 0.5049, 0.6077], ["Ga", 0.6719, 0.834, 0.607], ["Ga", 0.5008, 0.9998, 0.6062], ["Ga", 0.6697, 0.3304, 0.6079], ["Ga", 0.8381, 0.6695, 0.6066], ["Ga", 0.8358, 0.1675, 0.605], ["N", 0.1698, 0.6694, 0.5928], ["N", 0.3343, 0.0011, 0.593], ["N", 0.1729, 0.1692, 0.5928], ["N", 0.3384, 0.5012, 0.592], ["N", 0.5047, 0.834, 0.5936], ["N", 0.5025, 0.3342, 0.5957], ["N", 0.671, 0.6672, 0.5929], ["N", 0.8372, 0.0005, 0.5922], ["N", 0.6677, 0.1664, 0.5923], ["N", 0.8344, 0.5001, 0.5936], ["N", 0.0019, 0.8343, 0.5926], ["N", 0.0062, 0.337, 0.594], ["Ga", 0.167, 0.667, 0.5508], ["Ga", 0.3333, 0.0005, 0.551], ["Ga", 0.1682, 0.1674, 0.5508], ["Ga", 0.3341, 0.5, 0.5505], ["Ga", 0.5008, 0.8335, 0.551], ["Ga", 0.5, 0.3332, 0.552], ["Ga", 0.667, 0.6666, 0.5509], ["Ga", 0.8335, 0.9995, 0.5504], ["Ga", 0.6665, 0.1669, 0.5505], ["Ga", 0.8332, 0.4998, 0.5511], ["Ga", 0.0, 0.8331, 0.5504], ["Ga", 0.0014, 0.3343, 0.5511], ["N", 0.0, 0.5, 0.537], ["N", 0.1667, 0.8333, 0.537], ["N", 0.0, 0.0, 0.537], ["N", 0.1667, 0.3333, 0.537], ["N", 0.3333, 0.6667, 0.537], ["N", 0.3333, 0.1667, 0.537], ["N", 0.5, 0.5, 0.537], ["N", 0.6667, 0.8333, 0.537], ["N", 0.5, 0.0, 0.537], ["N", 0.6667, 0.3333, 0.537], ["N", 0.8333, 0.6667, 0.537], ["N", 0.8333, 0.1667, 0.537], ["Ga", 0.0, 0.5, 0.4946], ["Ga", 0.1667, 0.8333, 0.4946], ["Ga", 0.0, 0.0, 0.4946], ["Ga", 0.1667, 0.3333, 0.4946], ["Ga", 0.3333, 0.6667, 0.4946], ["Ga", 0.3333, 0.1667, 0.4946], ["Ga", 0.5, 0.5, 0.4946], ["Ga", 0.6667, 0.8333, 0.4946], ["Ga", 0.5, 0.0, 0.4946], ["Ga", 0.6667, 0.3333, 0.4946], ["Ga", 0.8333, 0.6667, 0.4946], ["Ga", 0.8333, 0.1667, 0.4946], ["N", 0.1667, 0.6667, 0.4808], ["N", 0.3333, 1.0, 0.4808], ["N", 0.1667, 0.1667, 0.4808], ["N", 0.3333, 0.5, 0.4808], ["N", 0.5, 0.8333, 0.4808], ["N", 0.5, 0.3333, 0.4808], ["N", 0.6667, 0.6667, 0.4808], ["N", 0.8333, 1.0, 0.4808], ["N", 0.6667, 0.1667, 0.4808], ["N", 0.8333, 0.5, 0.4808], ["N", 0.0, 0.8333, 0.4808], ["N", 1.0, 0.3333, 0.4808], ["Ga", 0.1667, 0.6667, 0.4385], ["Ga", 0.3333, 1.0, 0.4385], ["Ga", 0.1667, 0.1667, 0.4385], ["Ga", 0.3333, 0.5, 0.4385], ["Ga", 0.5, 0.8333, 0.4385], ["Ga", 0.5, 0.3333, 0.4385], ["Ga", 0.6667, 0.6667, 0.4385], ["Ga", 0.8333, 1.0, 0.4385], ["Ga", 0.6667, 0.1667, 0.4385], ["Ga", 0.8333, 0.5, 0.4385], ["Ga", 0.0, 0.8333, 0.4385], ["Ga", 1.0, 0.3333, 0.4385], ["N", 0.0, 0.5, 0.4246], ["N", 0.1667, 0.8333, 0.4246], ["N", 0.0, 0.0, 0.4246], ["N", 0.1667, 0.3333, 0.4246], ["N", 0.3333, 0.6667, 0.4246], ["N", 0.3333, 0.1667, 0.4246], ["N", 0.5, 0.5, 0.4246], ["N", 0.6667, 0.8333, 0.4246], ["N", 0.5, 0.0, 0.4246], ["N", 0.6667, 0.3333, 0.4246], ["N", 0.8333, 0.6667, 0.4246], ["N", 0.8333, 0.1667, 0.4246], ["Ga", 0.0, 0.5, 0.3823], ["Ga", 0.1667, 0.8333, 0.3823], ["Ga", 0.0, 0.0, 0.3823], ["Ga", 0.1667, 0.3333, 0.3823], ["Ga", 0.3333, 0.6667, 0.3823], ["Ga", 0.3333, 0.1667, 0.3823], ["Ga", 0.5, 0.5, 0.3823], ["Ga", 0.6667, 0.8333, 0.3823], ["Ga", 0.5, 0.0, 0.3823], ["Ga", 0.6667, 0.3333, 0.3823], ["Ga", 0.8333, 0.6667, 0.3823], ["Ga", 0.8333, 0.1667, 0.3823], ["N", 0.1667, 0.6667, 0.3684], ["N", 0.3333, 1.0, 0.3684], ["N", 0.1667, 0.1667, 0.3684], ["N", 0.3333, 0.5, 0.3684], ["N", 0.5, 0.8333, 0.3684], ["N", 0.5, 0.3333, 0.3684], ["N", 0.6667, 0.6667, 0.3684], ["N", 0.8333, 1.0, 0.3684], ["N", 0.6667, 0.1667, 0.3684], ["N", 0.8333, 0.5, 0.3684], ["N", 0.0, 0.8333, 0.3684], ["N", 1.0, 0.3333, 0.3684], ["H", 0.3333, 1.0, 0.3464], ["H", 0.1667, 0.1667, 0.3464], ["H", 0.3333, 0.5, 0.3464], ["H", 0.5, 0.8333, 0.3464], ["H", 0.6667, 0.6667, 0.3464], ["H", 0.6667, 0.1667, 0.3464], ["H", 0.8333, 0.5, 0.3464], ["H", 0.0, 0.8333, 0.3464], ["H", 1.0, 0.3333, 0.3464], ["Ga", 0.0032, 0.5, 0.9994], ["Ga", 0.1636, 0.8341, 0.0036], ["Ga", 0.995, 0.9986, 1.0], ["Ga", 0.1672, 0.3315, 0.9989], ["Ga", 0.3364, 0.6705, 0.9981], ["Ga", 0.3326, 0.1677, 0.001], ["Ga", 0.5076, 0.4972, 0.9984], ["Ga", 0.6655, 0.8349, 0.0006], ["Ga", 0.4952, 0.9979, 0.0032], ["Ga", 0.6613, 0.3249, 0.0006], ["Ga", 0.8346, 0.669, 0.9992], ["Ga", 0.8336, 0.1678, 0.9998], ["N", 0.1678, 0.6655, 0.0137], ["N", 0.33, 0.0017, 0.0157], ["N", 0.1623, 0.1647, 0.0134], ["N", 0.3374, 0.5005, 0.0112], ["N", 0.4983, 0.831, 0.0146], ["N", 0.5009, 0.3317, 0.015], ["N", 0.6674, 0.6684, 0.0133], ["N", 0.8318, 0.0011, 0.0139], ["N", 0.6666, 0.1626, 0.0149], ["N", 0.8327, 0.4978, 0.0118], ["N", 0.9964, 0.8346, 0.0149], ["N", 0.0021, 0.3337, 0.0135], ["Ga", 0.1672, 0.6658, 0.0562], ["Ga", 0.3331, 0.001, 0.0572], ["Ga", 0.1659, 0.1664, 0.0559], ["Ga", 0.3344, 0.5003, 0.0549], ["Ga", 0.4996, 0.8322, 0.0565], ["Ga", 0.5004, 0.3335, 0.0565], ["Ga", 0.6667, 0.6667, 0.0557], ["Ga", 0.8333, 0.0003, 0.0561], ["Ga", 0.6673, 0.1665, 0.0567], ["Ga", 0.8334, 0.4999, 0.0554], ["Ga", 0.9989, 0.8337, 0.0567], ["Ga", 0.0005, 0.3333, 0.0559], ["N", 0.0, 0.5, 0.07], ["N", 0.1667, 0.8333, 0.07], ["N", 0.0, 0.0, 0.07], ["N", 0.1667, 0.3333, 0.07], ["N", 0.3333, 0.6667, 0.07], ["N", 0.3333, 0.1667, 0.07], ["N", 0.5, 0.5, 0.07], ["N", 0.6667, 0.8333, 0.07], ["N", 0.5, 0.0, 0.07], ["N", 0.6667, 0.3333, 0.07], ["N", 0.8333, 0.6667, 0.07], ["N", 0.8333, 0.1667, 0.07], ["Ga", 0.0, 0.5, 0.1124], ["Ga", 0.1667, 0.8333, 0.1124], ["Ga", 0.0, 0.0, 0.1124], ["Ga", 0.1667, 0.3333, 0.1124], ["Ga", 0.3333, 0.6667, 0.1124], ["Ga", 0.3333, 0.1667, 0.1124], ["Ga", 0.5, 0.5, 0.1124], ["Ga", 0.6667, 0.8333, 0.1124], ["Ga", 0.5, 0.0, 0.1124], ["Ga", 0.6667, 0.3333, 0.1124], ["Ga", 0.8333, 0.6667, 0.1124], ["Ga", 0.8333, 0.1667, 0.1124], ["N", 0.1667, 0.6667, 0.1262], ["N", 0.3333, 1.0, 0.1262], ["N", 0.1667, 0.1667, 0.1262], ["N", 0.3333, 0.5, 0.1262], ["N", 0.5, 0.8333, 0.1262], ["N", 0.5, 0.3333, 0.1262], ["N", 0.6667, 0.6667, 0.1262], ["N", 0.8333, 1.0, 0.1262], ["N", 0.6667, 0.1667, 0.1262], ["N", 0.8333, 0.5, 0.1262], ["N", 0.0, 0.8333, 0.1262], ["N", 1.0, 0.3333, 0.1262], ["Ga", 0.1667, 0.6667, 0.1686], ["Ga", 0.3333, 1.0, 0.1686], ["Ga", 0.1667, 0.1667, 0.1686], ["Ga", 0.3333, 0.5, 0.1686], ["Ga", 0.5, 0.8333, 0.1686], ["Ga", 0.5, 0.3333, 0.1686], ["Ga", 0.6667, 0.6667, 0.1686], ["Ga", 0.8333, 1.0, 0.1686], ["Ga", 0.6667, 0.1667, 0.1686], ["Ga", 0.8333, 0.5, 0.1686], ["Ga", 0.0, 0.8333, 0.1686], ["Ga", 1.0, 0.3333, 0.1686], ["N", 0.0, 0.5, 0.1824], ["N", 0.1667, 0.8333, 0.1824], ["N", 0.0, 0.0, 0.1824], ["N", 0.1667, 0.3333, 0.1824], ["N", 0.3333, 0.6667, 0.1824], ["N", 0.3333, 0.1667, 0.1824], ["N", 0.5, 0.5, 0.1824], ["N", 0.6667, 0.8333, 0.1824], ["N", 0.5, 0.0, 0.1824], ["N", 0.6667, 0.3333, 0.1824], ["N", 0.8333, 0.6667, 0.1824], ["N", 0.8333, 0.1667, 0.1824], ["Ga", 0.0, 0.5, 0.2248], ["Ga", 0.1667, 0.8333, 0.2248], ["Ga", 0.0, 0.0, 0.2248], ["Ga", 0.1667, 0.3333, 0.2248], ["Ga", 0.3333, 0.6667, 0.2248], ["Ga", 0.3333, 0.1667, 0.2248], ["Ga", 0.5, 0.5, 0.2248], ["Ga", 0.6667, 0.8333, 0.2248], ["Ga", 0.5, 0.0, 0.2248], ["Ga", 0.6667, 0.3333, 0.2248], ["Ga", 0.8333, 0.6667, 0.2248], ["Ga", 0.8333, 0.1667, 0.2248], ["N", 0.1667, 0.6667, 0.2386], ["N", 0.3333, 1.0, 0.2386], ["N", 0.1667, 0.1667, 0.2386], ["N", 0.3333, 0.5, 0.2386], ["N", 0.5, 0.8333, 0.2386], ["N", 0.5, 0.3333, 0.2386], ["N", 0.6667, 0.6667, 0.2386], ["N", 0.8333, 1.0, 0.2386], ["N", 0.6667, 0.1667, 0.2386], ["N", 0.8333, 0.5, 0.2386], ["N", 0.0, 0.8333, 0.2386], ["N", 1.0, 0.3333, 0.2386], ["H", 0.3333, 1.0, 0.2607], ["H", 0.1667, 0.1667, 0.2607], ["H", 0.3333, 0.5, 0.2607], ["H", 0.5, 0.8333, 0.2607], ["H", 0.6667, 0.6667, 0.2607], ["H", 0.6667, 0.1667, 0.2607], ["H", 0.8333, 0.5, 0.2607], ["H", 0.0, 0.8333, 0.2607], ["H", 1.0, 0.3333, 0.2607], ["N", 0.5564, 0.3322, 0.7461], ["O", 0.7159, 0.154, 0.7571], ["O", 0.2046, 0.6445, 0.8528], ["O", 0.246, 0.5138, 0.9051], ["Ga", 0.7109, 0.6135, 0.934], ["Ga", 0.5158, 0.3223, 0.9368], ["Ga", 0.5155, 0.7654, 0.934], ["O", 0.0672, 0.383, 0.7932], ["Hf", 0.9135, 0.3507, 0.7635], ["Ga", 0.3433, 0.5003, 0.6684], ["Ga", 0.6868, 0.8738, 0.8308], ["O", 0.2194, 0.3376, 0.6457], ["Ga", 0.2525, 0.442, 0.7836], ["Ga", 0.0666, 0.6887, 0.8414], ["Ga", 0.9522, 0.0648, 0.7211], ["N", 0.3278, 0.6213, 0.7647], ["O", 0.9787, 0.2431, 0.7373], ["Ga", 0.743, 0.0062, 0.772], ["N", 0.4593, 0.1561, 0.9136], ["O", 0.3006, 0.8115, 0.6885], ["Ga", 0.3777, 0.8105, 0.8473], ["O", 0.3696, 0.3996, 0.6986], ["O", 0.3089, 0.6345, 0.6447], ["Ga", 0.6389, 0.266, 0.8183], ["Ga", 0.8552, 0.3983, 0.867], ["Ga", 0.6822, 0.6742, 0.6659], ["Hf", 0.6254, 0.0455, 0.8764], ["O", 0.3198, 0.17, 0.8491], ["O", 0.9762, 0.9974, 0.9586], ["O", 0.6682, 0.8596, 0.9602], ["Hf", 0.5339, 0.1114, 0.7361], ["O", 0.7971, 0.6683, 0.7988], ["O", 0.0887, 0.0659, 0.7441], ["Ga", 0.1777, 0.6708, 0.6629], ["O", 0.723, 0.1841, 0.911], ["O", 0.8817, 0.8889, 0.6909], ["Hf", 0.8303, 0.3637, 0.9337], ["O", 0.3002, 0.4292, 0.8596], ["O", 0.0365, 0.1828, 0.6883], ["O", 0.1518, 0.8352, 0.9642], ["Ga", 0.6862, 0.5027, 0.7712], ["Ga", 0.1842, 0.5042, 0.942], ["O", 0.2064, 0.7774, 0.7445], ["O", 0.8716, 0.7649, 0.9077], ["Ga", 0.0003, 0.6372, 0.734], ["Ga", 0.6279, 0.884, 0.7136], ["O", 0.5201, 0.1239, 0.6943], ["Ga", 0.8238, 0.0155, 0.942], ["O", 0.338, 0.0621, 0.7498], ["O", 0.204, 0.8598, 0.9122], ["O", 0.1446, 0.8715, 0.8514], ["O", 0.3141, 0.1368, 0.6498], ["O", 0.5062, 0.9122, 0.9145], ["Ga", 0.1761, 0.1716, 0.6656], ["O", 0.3829, 0.3542, 0.9143], ["O", 0.4271, 0.535, 0.8072], ["O", 0.5641, 0.4978, 0.86], ["O", 0.8431, 0.6755, 0.6478], ["O", 0.0634, 0.5076, 0.737], ["Ga", 0.3968, 0.2369, 0.769], ["Ga", 0.6623, 0.1383, 0.6657], ["Ga", 0.1605, 0.472, 0.8698], ["O", 0.566, 0.4899, 0.9611], ["Hf", 0.322, 0.6968, 0.7208], ["O", 0.5455, 0.8279, 0.8591], ["O", 0.6823, 0.252, 0.8568], ["O", 0.6461, 0.2738, 0.9614], ["O", 0.4929, 0.9066, 0.7347], ["O", 0.3425, 0.206, 0.9624], ["O", 0.8179, 0.1437, 0.644], ["O", 0.7671, 0.7815, 0.8503], ["O", 0.7209, 0.0324, 0.6896], ["O", 0.7052, 0.8363, 0.6466], ["Ga", 0.4355, 0.5075, 0.8915], ["O", 0.6849, 0.5431, 0.6926], ["N", 0.2679, 0.2734, 0.7894], ["Ga", 0.7323, 0.5995, 0.8372], ["O", 0.9554, 0.4522, 0.9003], ["O", 0.5133, 0.5503, 0.647], ["N", 0.629, 0.8507, 0.7935], ["O", 0.2015, 0.5226, 0.6918], ["O", 0.7669, 0.064, 0.8435], ["Ga", 0.0099, 0.839, 0.6734], ["Hf", 0.2951, 0.0054, 0.8233], ["Ga", 0.0898, 0.1113, 0.7827], ["O", 0.069, 0.6805, 0.8003], ["Ga", 0.7438, 0.8039, 0.8895], ["O", 0.1769, 0.9789, 0.6942], ["O", 0.0175, 0.0144, 0.6453], ["O", 0.0139, 0.4824, 0.9584], ["Ga", 0.2295, 0.2291, 0.9361], ["N", 0.5833, 0.6655, 0.9114], ["O", 0.1688, 0.3364, 0.9572], ["Ga", 0.0346, 0.3619, 0.7048], ["O", 0.9211, 0.1009, 0.7942], ["O", 0.4539, 0.976, 0.9645], ["O", 0.7135, 0.4534, 0.9211], ["Hf", 0.3029, 0.0445, 0.8881], ["O", 0.0044, 0.5329, 0.6468], ["O", 0.9865, 0.7912, 0.7476], ["Ga", 0.8488, 0.0081, 0.6638], ["O", 0.8614, 0.7032, 0.96], ["Ga", 0.1607, 0.9444, 0.7346], ["Ga", 0.5301, 0.4564, 0.719], ["Hf", 0.0339, 0.8705, 0.9338], ["O", 0.6963, 0.3203, 0.6479], ["O", 0.8792, 0.5645, 0.8501], ["O", 0.783, 0.9779, 0.9031], ["Hf", 0.8306, 0.4879, 0.6734], ["O", 0.4935, 0.0131, 0.6457], ["O", 0.99, 0.3476, 0.8531], ["O", 0.4998, 0.7048, 0.7035], ["O", 0.8465, 0.4995, 0.7573], ["O", 0.808, 0.2982, 0.8043], ["Ga", 0.5186, 0.6746, 0.7778], ["O", 0.5883, 0.5852, 0.7532], ["O", 0.8667, 0.3585, 0.6956], ["Hf", 0.4073, 0.3754, 0.8325], ["O", 0.9912, 0.6697, 0.6941], ["N", 0.3333, 0.6834, 0.9554], ["O", 0.1467, 0.0671, 0.9135], ["Ga", 0.2399, 0.7203, 0.781], ["O", 0.7807, 0.9413, 0.7386], ["O", 0.1587, 0.8309, 0.6469], ["O", 0.6158, 0.4225, 0.8115], ["O", 0.4691, 0.1559, 0.7999], ["O", 0.1125, 0.9638, 0.7981], ["O", 0.8371, 0.1731, 0.9593], ["Ga", 0.3408, 0.9925, 0.6708], ["Ga", 0.978, 0.7789, 0.7874], ["Ga", 0.9105, 0.2236, 0.8223], ["O", 0.342, 0.8514, 0.809], ["Ga", 0.5571, 0.0921, 0.935], ["Ga", 0.2993, 0.8346, 0.9431], ["N", 0.4265, 0.994, 0.8591]]}, "structure_after_r2scan": {"lattice_angstrom": [[9.567, 5.524, 0.0], [-9.567, 5.524, 0.0], [0.0, 0.0, 46.221]], "sites_fractional": [["Ga", 0.0007, 0.5012, 0.6077], ["Ga", 0.1642, 0.8326, 0.6061], ["Ga", 0.0008, 0.9981, 0.6048], ["Ga", 0.172, 0.3333, 0.6079], ["Ga", 0.3338, 0.6631, 0.6062], ["Ga", 0.3323, 0.163, 0.6092], ["Ga", 0.5022, 0.505, 0.6087], ["Ga", 0.6687, 0.8335, 0.6063], ["Ga", 0.4977, 0.9976, 0.606], ["Ga", 0.6671, 0.3281, 0.6077], ["Ga", 0.8335, 0.6654, 0.6058], ["Ga", 0.8331, 0.1652, 0.6053], ["N", 0.1671, 0.6669, 0.593], ["N", 0.3312, 0.9991, 0.5929], ["N", 0.1693, 0.1663, 0.5932], ["N", 0.3354, 0.4979, 0.5927], ["N", 0.5002, 0.8316, 0.5933], ["N", 0.5, 0.3332, 0.5959], ["N", 0.6677, 0.6657, 0.5926], ["N", 0.8353, 0.9995, 0.5919], ["N", 0.6652, 0.1643, 0.5922], ["N", 0.8321, 0.4967, 0.5933], ["N", 0.9988, 0.8308, 0.5922], ["N", 0.0042, 0.3352, 0.5944], ["Ga", 0.1667, 0.6667, 0.551], ["Ga", 0.3329, 0.0003, 0.5509], ["Ga", 0.1678, 0.1673, 0.5511], ["Ga", 0.3338, 0.4995, 0.5509], ["Ga", 0.5001, 0.8332, 0.551], ["Ga", 0.4998, 0.3335, 0.5522], ["Ga", 0.6664, 0.6662, 0.5508], ["Ga", 0.8334, 0.9997, 0.5503], ["Ga", 0.6663, 0.1666, 0.5505], ["Ga", 0.8331, 0.4993, 0.5511], ["Ga", 0.9998, 0.8328, 0.5503], ["Ga", 0.0014, 0.3342, 0.5515], ["N", 0.0, 0.5, 0.537], ["N", 0.1667, 0.8333, 0.537], ["N", 0.0, 0.0, 0.537], ["N", 0.1667, 0.3333, 0.537], ["N", 0.3333, 0.6667, 0.537], ["N", 0.3333, 0.1667, 0.537], ["N", 0.5, 0.5, 0.537], ["N", 0.6667, 0.8333, 0.537], ["N", 0.5, 0.0, 0.537], ["N", 0.6667, 0.3333, 0.537], ["N", 0.8333, 0.6667, 0.537], ["N", 0.8333, 0.1667, 0.537], ["Ga", 0.0, 0.5, 0.4946], ["Ga", 0.1667, 0.8333, 0.4946], ["Ga", 0.0, 0.0, 0.4946], ["Ga", 0.1667, 0.3333, 0.4946], ["Ga", 0.3333, 0.6667, 0.4946], ["Ga", 0.3333, 0.1667, 0.4946], ["Ga", 0.5, 0.5, 0.4946], ["Ga", 0.6667, 0.8333, 0.4946], ["Ga", 0.5, 0.0, 0.4946], ["Ga", 0.6667, 0.3333, 0.4946], ["Ga", 0.8333, 0.6667, 0.4946], ["Ga", 0.8333, 0.1667, 0.4946], ["N", 0.1667, 0.6667, 0.4808], ["N", 0.3333, 1.0, 0.4808], ["N", 0.1667, 0.1667, 0.4808], ["N", 0.3333, 0.5, 0.4808], ["N", 0.5, 0.8333, 0.4808], ["N", 0.5, 0.3333, 0.4808], ["N", 0.6667, 0.6667, 0.4808], ["N", 0.8333, 1.0, 0.4808], ["N", 0.6667, 0.1667, 0.4808], ["N", 0.8333, 0.5, 0.4808], ["N", 0.0, 0.8333, 0.4808], ["N", 1.0, 0.3333, 0.4808], ["Ga", 0.1667, 0.6667, 0.4385], ["Ga", 0.3333, 1.0, 0.4385], ["Ga", 0.1667, 0.1667, 0.4385], ["Ga", 0.3333, 0.5, 0.4385], ["Ga", 0.5, 0.8333, 0.4385], ["Ga", 0.5, 0.3333, 0.4385], ["Ga", 0.6667, 0.6667, 0.4385], ["Ga", 0.8333, 1.0, 0.4385], ["Ga", 0.6667, 0.1667, 0.4385], ["Ga", 0.8333, 0.5, 0.4385], ["Ga", 0.0, 0.8333, 0.4385], ["Ga", 1.0, 0.3333, 0.4385], ["N", 0.0, 0.5, 0.4246], ["N", 0.1667, 0.8333, 0.4246], ["N", 0.0, 0.0, 0.4246], ["N", 0.1667, 0.3333, 0.4246], ["N", 0.3333, 0.6667, 0.4246], ["N", 0.3333, 0.1667, 0.4246], ["N", 0.5, 0.5, 0.4246], ["N", 0.6667, 0.8333, 0.4246], ["N", 0.5, 0.0, 0.4246], ["N", 0.6667, 0.3333, 0.4246], ["N", 0.8333, 0.6667, 0.4246], ["N", 0.8333, 0.1667, 0.4246], ["Ga", 0.0, 0.5, 0.3823], ["Ga", 0.1667, 0.8333, 0.3823], ["Ga", 0.0, 0.0, 0.3823], ["Ga", 0.1667, 0.3333, 0.3823], ["Ga", 0.3333, 0.6667, 0.3823], ["Ga", 0.3333, 0.1667, 0.3823], ["Ga", 0.5, 0.5, 0.3823], ["Ga", 0.6667, 0.8333, 0.3823], ["Ga", 0.5, 0.0, 0.3823], ["Ga", 0.6667, 0.3333, 0.3823], ["Ga", 0.8333, 0.6667, 0.3823], ["Ga", 0.8333, 0.1667, 0.3823], ["N", 0.1667, 0.6667, 0.3684], ["N", 0.3333, 1.0, 0.3684], ["N", 0.1667, 0.1667, 0.3684], ["N", 0.3333, 0.5, 0.3684], ["N", 0.5, 0.8333, 0.3684], ["N", 0.5, 0.3333, 0.3684], ["N", 0.6667, 0.6667, 0.3684], ["N", 0.8333, 1.0, 0.3684], ["N", 0.6667, 0.1667, 0.3684], ["N", 0.8333, 0.5, 0.3684], ["N", 0.0, 0.8333, 0.3684], ["N", 1.0, 0.3333, 0.3684], ["H", 0.3333, 1.0, 0.3464], ["H", 0.1667, 0.1667, 0.3464], ["H", 0.3333, 0.5, 0.3464], ["H", 0.5, 0.8333, 0.3464], ["H", 0.6667, 0.6667, 0.3464], ["H", 0.6667, 0.1667, 0.3464], ["H", 0.8333, 0.5, 0.3464], ["H", 0.0, 0.8333, 0.3464], ["H", 1.0, 0.3333, 0.3464], ["Ga", 0.0028, 0.5017, 0.9995], ["Ga", 0.1637, 0.8359, 0.0032], ["Ga", 0.995, 0.9999, 0.0], ["Ga", 0.1672, 0.3336, 0.9989], ["Ga", 0.3365, 0.6733, 0.9981], ["Ga", 0.3329, 0.1699, 0.0008], ["Ga", 0.5075, 0.4991, 0.9982], ["Ga", 0.6655, 0.8368, 0.0006], ["Ga", 0.4954, 0.0002, 0.0035], ["Ga", 0.662, 0.3272, 0.0007], ["Ga", 0.8348, 0.671, 0.9991], ["Ga", 0.8336, 0.1695, 0.9999], ["N", 0.1676, 0.6674, 0.0137], ["N", 0.3298, 0.0037, 0.0157], ["N", 0.1626, 0.1667, 0.0134], ["N", 0.3374, 0.5027, 0.0113], ["N", 0.4986, 0.8333, 0.0147], ["N", 0.5012, 0.3337, 0.0149], ["N", 0.6677, 0.6702, 0.0133], ["N", 0.832, 0.0027, 0.0141], ["N", 0.6668, 0.1648, 0.015], ["N", 0.833, 0.4998, 0.012], ["N", 0.9968, 0.8362, 0.0149], ["N", 0.0022, 0.3354, 0.0136], ["Ga", 0.1672, 0.6662, 0.0561], ["Ga", 0.3328, 0.0011, 0.0571], ["Ga", 0.1659, 0.1666, 0.0558], ["Ga", 0.3345, 0.5006, 0.0548], ["Ga", 0.4996, 0.8325, 0.0565], ["Ga", 0.5003, 0.3337, 0.0564], ["Ga", 0.6667, 0.6669, 0.0556], ["Ga", 0.8332, 0.0005, 0.0561], ["Ga", 0.6673, 0.1667, 0.0567], ["Ga", 0.8334, 0.5002, 0.0554], ["Ga", 0.9989, 0.8338, 0.0566], ["Ga", 0.0005, 0.3335, 0.0559], ["N", 0.0, 0.5, 0.07], ["N", 0.1667, 0.8333, 0.07], ["N", 0.0, 0.0, 0.07], ["N", 0.1667, 0.3333, 0.07], ["N", 0.3333, 0.6667, 0.07], ["N", 0.3333, 0.1667, 0.07], ["N", 0.5, 0.5, 0.07], ["N", 0.6667, 0.8333, 0.07], ["N", 0.5, 0.0, 0.07], ["N", 0.6667, 0.3333, 0.07], ["N", 0.8333, 0.6667, 0.07], ["N", 0.8333, 0.1667, 0.07], ["Ga", 0.0, 0.5, 0.1124], ["Ga", 0.1667, 0.8333, 0.1124], ["Ga", 0.0, 0.0, 0.1124], ["Ga", 0.1667, 0.3333, 0.1124], ["Ga", 0.3333, 0.6667, 0.1124], ["Ga", 0.3333, 0.1667, 0.1124], ["Ga", 0.5, 0.5, 0.1124], ["Ga", 0.6667, 0.8333, 0.1124], ["Ga", 0.5, 0.0, 0.1124], ["Ga", 0.6667, 0.3333, 0.1124], ["Ga", 0.8333, 0.6667, 0.1124], ["Ga", 0.8333, 0.1667, 0.1124], ["N", 0.1667, 0.6667, 0.1262], ["N", 0.3333, 1.0, 0.1262], ["N", 0.1667, 0.1667, 0.1262], ["N", 0.3333, 0.5, 0.1262], ["N", 0.5, 0.8333, 0.1262], ["N", 0.5, 0.3333, 0.1262], ["N", 0.6667, 0.6667, 0.1262], ["N", 0.8333, 1.0, 0.1262], ["N", 0.6667, 0.1667, 0.1262], ["N", 0.8333, 0.5, 0.1262], ["N", 0.0, 0.8333, 0.1262], ["N", 1.0, 0.3333, 0.1262], ["Ga", 0.1667, 0.6667, 0.1686], ["Ga", 0.3333, 1.0, 0.1686], ["Ga", 0.1667, 0.1667, 0.1686], ["Ga", 0.3333, 0.5, 0.1686], ["Ga", 0.5, 0.8333, 0.1686], ["Ga", 0.5, 0.3333, 0.1686], ["Ga", 0.6667, 0.6667, 0.1686], ["Ga", 0.8333, 1.0, 0.1686], ["Ga", 0.6667, 0.1667, 0.1686], ["Ga", 0.8333, 0.5, 0.1686], ["Ga", 0.0, 0.8333, 0.1686], ["Ga", 1.0, 0.3333, 0.1686], ["N", 0.0, 0.5, 0.1824], ["N", 0.1667, 0.8333, 0.1824], ["N", 0.0, 0.0, 0.1824], ["N", 0.1667, 0.3333, 0.1824], ["N", 0.3333, 0.6667, 0.1824], ["N", 0.3333, 0.1667, 0.1824], ["N", 0.5, 0.5, 0.1824], ["N", 0.6667, 0.8333, 0.1824], ["N", 0.5, 0.0, 0.1824], ["N", 0.6667, 0.3333, 0.1824], ["N", 0.8333, 0.6667, 0.1824], ["N", 0.8333, 0.1667, 0.1824], ["Ga", 0.0, 0.5, 0.2248], ["Ga", 0.1667, 0.8333, 0.2248], ["Ga", 0.0, 0.0, 0.2248], ["Ga", 0.1667, 0.3333, 0.2248], ["Ga", 0.3333, 0.6667, 0.2248], ["Ga", 0.3333, 0.1667, 0.2248], ["Ga", 0.5, 0.5, 0.2248], ["Ga", 0.6667, 0.8333, 0.2248], ["Ga", 0.5, 0.0, 0.2248], ["Ga", 0.6667, 0.3333, 0.2248], ["Ga", 0.8333, 0.6667, 0.2248], ["Ga", 0.8333, 0.1667, 0.2248], ["N", 0.1667, 0.6667, 0.2386], ["N", 0.3333, 1.0, 0.2386], ["N", 0.1667, 0.1667, 0.2386], ["N", 0.3333, 0.5, 0.2386], ["N", 0.5, 0.8333, 0.2386], ["N", 0.5, 0.3333, 0.2386], ["N", 0.6667, 0.6667, 0.2386], ["N", 0.8333, 1.0, 0.2386], ["N", 0.6667, 0.1667, 0.2386], ["N", 0.8333, 0.5, 0.2386], ["N", 0.0, 0.8333, 0.2386], ["N", 1.0, 0.3333, 0.2386], ["H", 0.3333, 1.0, 0.2607], ["H", 0.1667, 0.1667, 0.2607], ["H", 0.3333, 0.5, 0.2607], ["H", 0.5, 0.8333, 0.2607], ["H", 0.6667, 0.6667, 0.2607], ["H", 0.6667, 0.1667, 0.2607], ["H", 0.8333, 0.5, 0.2607], ["H", 0.0, 0.8333, 0.2607], ["H", 1.0, 0.3333, 0.2607], ["N", 0.5512, 0.3407, 0.7471], ["O", 0.715, 0.1662, 0.7571], ["O", 0.1972, 0.6517, 0.8536], ["O", 0.2421, 0.5186, 0.9055], ["Ga", 0.7093, 0.619, 0.9337], ["Ga", 0.5138, 0.328, 0.9361], ["Ga", 0.5143, 0.7702, 0.9342], ["O", 0.0599, 0.3923, 0.794], ["Hf", 0.904, 0.3622, 0.7654], ["Ga", 0.3376, 0.496, 0.6684], ["Ga", 0.6797, 0.8815, 0.8313], ["O", 0.2097, 0.3274, 0.6474], ["Ga", 0.2459, 0.4518, 0.7845], ["Ga", 0.0606, 0.6976, 0.842], ["Ga", 0.956, 0.0965, 0.7245], ["N", 0.3207, 0.6308, 0.7653], ["O", 0.9855, 0.2689, 0.7371], ["Ga", 0.7373, 0.0159, 0.7727], ["N", 0.4605, 0.1598, 0.914], ["O", 0.2974, 0.8181, 0.6882], ["Ga", 0.3707, 0.8174, 0.8477], ["O", 0.3635, 0.4111, 0.7007], ["O", 0.3024, 0.6291, 0.645], ["Ga", 0.6289, 0.2713, 0.8193], ["Ga", 0.8496, 0.4069, 0.867], ["Ga", 0.6866, 0.6859, 0.667], ["Hf", 0.6173, 0.053, 0.8768], ["O", 0.3158, 0.1785, 0.8493], ["O", 0.9748, 0.9988, 0.9589], ["O", 0.6669, 0.8626, 0.9605], ["Hf", 0.5301, 0.1241, 0.736], ["O", 0.7898, 0.6771, 0.7996], ["O", 0.0874, 0.0798, 0.7454], ["Ga", 0.1728, 0.6691, 0.6634], ["O", 0.7244, 0.1915, 0.9112], ["O", 0.8418, 0.8439, 0.6872], ["Hf", 0.83, 0.372, 0.9334], ["O", 0.2921, 0.4352, 0.8597], ["O", 0.0109, 0.1463, 0.6872], ["O", 0.1536, 0.8406, 0.9639], ["Ga", 0.6777, 0.5104, 0.7723], ["Ga", 0.1846, 0.511, 0.9426], ["O", 0.2021, 0.7917, 0.7446], ["O", 0.8677, 0.771, 0.908], ["Ga", 0.9896, 0.649, 0.7344], ["Ga", 0.6275, 0.8931, 0.7151], ["O", 0.5132, 0.1265, 0.6942], ["Ga", 0.8232, 0.0183, 0.9423], ["O", 0.3327, 0.0729, 0.749], ["O", 0.2042, 0.8685, 0.9118], ["O", 0.138, 0.8802, 0.8519], ["O", 0.308, 0.1322, 0.6496], ["O", 0.5002, 0.916, 0.9154], ["Ga", 0.1614, 0.1527, 0.666], ["O", 0.3782, 0.3557, 0.9135], ["O", 0.4212, 0.5449, 0.8077], ["O", 0.5574, 0.5059, 0.8605], ["O", 0.8334, 0.6646, 0.6464], ["O", 0.0548, 0.5235, 0.7392], ["Ga", 0.3897, 0.2443, 0.7694], ["Ga", 0.6565, 0.1362, 0.6652], ["Ga", 0.1538, 0.4793, 0.8704], ["O", 0.5632, 0.4946, 0.9607], ["Hf", 0.3235, 0.7133, 0.7217], ["O", 0.5388, 0.8359, 0.8595], ["O", 0.675, 0.2602, 0.8577], ["O", 0.6479, 0.2811, 0.9614], ["O", 0.4913, 0.9192, 0.7358], ["O", 0.3419, 0.2133, 0.9625], ["O", 0.8124, 0.1406, 0.644], ["O", 0.7605, 0.7888, 0.8506], ["O", 0.7138, 0.0342, 0.6897], ["O", 0.6941, 0.839, 0.6454], ["Ga", 0.4305, 0.5132, 0.8917], ["O", 0.676, 0.5378, 0.6928], ["N", 0.2631, 0.2835, 0.7903], ["Ga", 0.725, 0.6066, 0.8377], ["O", 0.9536, 0.4624, 0.9], ["O", 0.5117, 0.5521, 0.6479], ["N", 0.6233, 0.8598, 0.7937], ["O", 0.196, 0.5356, 0.6927], ["O", 0.7596, 0.0717, 0.844], ["Ga", 0.9982, 0.8319, 0.6722], ["Hf", 0.2887, 0.0127, 0.8237], ["Ga", 0.0862, 0.1202, 0.7843], ["O", 0.0619, 0.6896, 0.8008], ["Ga", 0.7395, 0.8096, 0.8897], ["O", 0.1611, 0.9798, 0.6937], ["O", 0.0081, 0.9968, 0.6451], ["O", 0.0124, 0.486, 0.9586], ["Ga", 0.2269, 0.2342, 0.9363], ["N", 0.5802, 0.67, 0.9116], ["O", 0.1685, 0.342, 0.9575], ["Ga", 0.0281, 0.399, 0.7077], ["O", 0.9161, 0.111, 0.7944], ["O", 0.4545, 0.9841, 0.9649], ["O", 0.7101, 0.4581, 0.9205], ["Hf", 0.302, 0.0566, 0.8885], ["O", 0.9988, 0.53, 0.6475], ["O", 0.9792, 0.8024, 0.7482], ["Ga", 0.8402, 0.0021, 0.6649], ["O", 0.8611, 0.7034, 0.9599], ["Ga", 0.1539, 0.9541, 0.7345], ["Ga", 0.5264, 0.465, 0.7199], ["Hf", 0.0333, 0.8737, 0.9336], ["O", 0.6916, 0.3177, 0.6477], ["O", 0.8728, 0.5729, 0.8506], ["O", 0.7792, 0.9821, 0.9037], ["Hf", 0.8172, 0.4885, 0.673], ["O", 0.4885, 0.0123, 0.6453], ["O", 0.9835, 0.3553, 0.8534], ["O", 0.4969, 0.715, 0.7061], ["O", 0.8394, 0.5098, 0.759], ["O", 0.7992, 0.3045, 0.8055], ["Ga", 0.5111, 0.683, 0.7782], ["O", 0.5827, 0.5941, 0.7541], ["O", 0.853, 0.3647, 0.6976], ["Hf", 0.4, 0.3834, 0.8327], ["O", 0.984, 0.6695, 0.6941], ["N", 0.3334, 0.6893, 0.9557], ["O", 0.1426, 0.0722, 0.914], ["Ga", 0.2323, 0.7302, 0.781], ["O", 0.7854, 0.9588, 0.739], ["O", 0.1527, 0.8271, 0.6467], ["O", 0.6078, 0.4289, 0.8124], ["O", 0.4615, 0.1613, 0.8], ["O", 0.1058, 0.9711, 0.7989], ["O", 0.8349, 0.1743, 0.9597], ["Ga", 0.3357, 0.9922, 0.6702], ["Ga", 0.9705, 0.7866, 0.788], ["Ga", 0.904, 0.2306, 0.823], ["O", 0.3347, 0.8583, 0.8094], ["Ga", 0.5619, 0.1016, 0.9361], ["Ga", 0.3042, 0.8442, 0.9421], ["N", 0.4205, 0.0015, 0.8594]]}, "definitions": "The barrier for holes is the channel's valence edge less the insulator's, and that for electrons is the insulator's conduction edge less the channel's. By our own rule, the glass's valence edge passes over one filled level for every 20 anions, which in oxides usually puts it 0.2 to 0.7 eV under the highest, and with nitrogen can put it further. Its conduction edge passes over up to as many empty levels that are spread over fewer than ten atoms.", "run_times": ["r²SCAN and HSE06 on the channel's crystal (4 atoms): 11 s on 16 vCPUs (Intel Xeon).", "melt, quench and vibrations of the glass with PET-MAD, 6 runs (116 atoms): 2,248 to 2,426 s each on 4 vCPUs (AMD EPYC).", "r²SCAN relaxation of the glass in the DFT code, 6 runs (116 atoms): 146 to 1,427 s each on 16 vCPUs (AMD EPYC, Intel Xeon).", "levels of the glass in the DFT code, once with HSE06 and twice with dielectric-dependent PBE0, 6 runs (116 atoms): 472 to 779 s each on 16 vCPUs (AMD EPYC, Intel Xeon).", "melt and quench of the insulator on the channel with PET-MAD, 10 runs (303 atoms): 1,149 to 3,155 s each on 16 vCPUs (AMD EPYC, Intel Xeon).", "r²SCAN relaxation of the stack in the DFT code, 10 runs (393 atoms): 376 to 1,009 s each on 16 vCPUs (AMD EPYC, Intel Xeon)."]}